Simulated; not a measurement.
{"formula": "MoPd6Cu", "space_group": "P4/mmm", "property": "optical response and colour of a metal", "method": {"name": "r²SCAN", "program": "dft", "known_error": "In our tests on 21 metals, its reflectance near 633 nm missed the measured one by 4 percentage points in the median, but by 19 to 28 in copper, TiN and AuAl₂, and in an earlier test by 38 in VN."}, "notes": ["The spectrum is that of independent particles, without local fields or spin–orbit coupling. The free electrons' damping isn't calculated, but taken as 0.1 eV. The transitions between bands are smeared by 0.1 eV, and their lifetimes, which would smooth peaks and dips, are left out.", "A reflectance is a flat surface's at normal incidence, and the colour is that of its mirror reflection in daylight. They and ε are means over polarisations. The film is free-standing and has that mean ε, and the sunlight is AM1.5G. The sphere is far smaller than the wavelength, and a value for a range is a mean over photon energy.", "The lowest plasmon is taken as the first energy at which ε₁ rises through zero with an ε₂ under 2, or under 5 if that zero is sharp. The strongest peak of energy loss can lie far higher. Over 8 eV ε₁ often grazes zero, so the plasmon can be many eV wide, and another zero could have counted. Its energy hasn't been tested against measurement."], "caution": "The crystal's structure or ground state is in some doubt; see the notes after the results.", "values": {"unscreened_plasma_energy_of_free_electrons_eV": 3.19, "least_unscreened_plasma_energy_over_polarisations_eV": 2.13, "polarisation_of_plasmon_and_onset": "across c", "lowest_plasmon_eV": 8.37, "interband_onset_eV": null, "reflectance_percent": {"450 nm": 69, "550 nm": 69, "633 nm": 70, "650 nm": 71}, "permittivity_at_633_nm": {"ε1": -15, "ε2": 36}, "interband_ε2": {"0.5 eV": 77, "0.75 eV": 69, "1 eV": 64, "1.25 eV": 56, "1.5 eV": 69, "2 eV": 34, "3 eV": 17, "5 eV": 5.8}, "plasmonic_quality_−ε1/ε2_at_633_nm": 0.41, "colour_CIELAB": {"L*": 86, "a*": 1, "b*": 0, "C*": 1}, "sunlight_absorbed_by_an_opaque_piece_percent": 31, "daylight_through_a_10_nm_film_percent": 12, "width_of_hyperbolic_range_eV": 0.0, "absorption_of_a_small_sphere_in_water_um2_per_um3": {"400 to 700 nm": 9.4, "700 to 1350 nm": 2.2}, "mean_interband_ε2_from_800_to_2500_nm": 65}, "structure": {"cell": {"a": 3.887, "c": 7.686}, "sites": [["Mo", "1a", 0, 0, 0], ["Pd", "1c", 0.5, 0.5, 0], ["Pd", "1d", 0.5, 0.5, 0.5], ["Pd", "4i", 0, 0.5, 0.2469], ["Cu", "1b", 0, 0, 0.5]], "relaxed_in": "r²SCAN", "starting_structure": "a calculated one from the Alexandria database"}, "ground_state": {"method": "r²SCAN", "program": "dft", "energy_above_hull_meV_per_atom": 15, "magnetic_order": "none"}, "notes_on_the_results": {"notes": ["The free electrons' plasma energy is 3.19 eV (3.6 across c and 2.1 along c). The plasmon is given for light polarised across c, where the crystal conducts best. That polarisation's ε₁ first rises through zero at 0.36 eV, but with an ε₂ of 121 that is too damped to count as a plasmon. The lowest zero that is sharp, or has little loss, is the plasmon at 8.37 eV.", "Up to 8 eV, the mean ε₂ of the transitions between bands has a local peak of 70 at 1.5 eV. For light polarised across c, the ε₂ of the transitions between bands is already over 1 at 0.3 eV, the lowest energy that is looked at, so no onset is given. A clear window, in which it stays under 1 just above the plasmon, is looked for only where the plasmon lies under 5 eV.", "The absorption of a small sphere of it in water has no strong, clear peak between 0.5 and 5 eV, but rises to 93 μm² per μm³ by 5 eV. The sphere's plasmon needs ε₁ near −3.5 and a small ε₂.", "From 1.43 eV to 1.55 eV, ε₁ is negative for one polarisation and positive for another, and that is the widest of several such stretches. But to count as hyperbolic it has to be larger in size than ε₂ in both, and no such range is 0.05 eV wide. Within that stretch it comes nearest at 1.50 eV, where ε is −7.7 + 61i across c and 13 + 86i along c.", "The remaining notes are on the crystal's structure and ground state.", "Another structure of this formula, one built by analogy with a form of TiPd₆Cu, in space group P4/mmm too but with its atoms arranged differently, lies 13 meV per atom below the crystal."]}, "run_times": {"this_property": ["r²SCAN single point with independent-particle optics (8 atoms, 512 k-points, 143 bands, k·p interpolation between the k-points): 1.8 min on 4 vCPUs (AMD EPYC)."]}}